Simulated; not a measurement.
{"formula": "C10H21Br2N3", "space_group": "P2_1", "property": "electric field gradients and quadrupole couplings", "method": {"name": "r²SCAN+rVV10", "program": "dft", "known_error": "In our tests on 74 crystals, 83 quadrupole couplings of various elements lay typically 10% from the measured ones, and within 25% four times in five, though small ones can be far off."}, "notes": ["The gradients are for atoms at rest. Vzz is the tensor's principal value of largest size. A coupling is the size of eQVzz/h, for the isotope's tabulated quadrupole moment Q (Stone, IAEA, INDC(NDS)-0833, 2021). A site's number counts its element's sites in the structure's order.", "Our tests had no ²H, and no ¹⁴N in a molecule. Where water or a CH₃, NH₃ or NH₄ group turns, a measured coupling is an average, and can be far smaller.", "The remaining notes are on the crystal's structure and ground state.", "In a crystal of molecules, the gap in r²SCAN+rVV10 was typically 35 to 45% narrower than by G₀W₀ in our tests."], "caution": "Some of these results are doubtful; see the notes after them.", "structure": {"cell": {"a": 5.843, "b": 10.949, "c": 10.898, "beta": 93.66}, "sites": [["C", "2a", 0.0262, 0, 0.391], ["C", "2a", 0.0299, 0.4597, 0.1739], ["C", "2a", 0.1075, 0.794, 0.1081], ["C", "2a", 0.1124, 0.9391, 0.9277], ["C", "2a", 0.1648, 0.112, 0.3597], ["C", "2a", 0.1545, 0.917, 0.4841], ["C", "2a", 0.1714, 0.8839, 0.2096], ["C", "2a", 0.1881, 0.3181, 0.0633], ["C", "2a", 0.203, 0.5384, 0.5618], ["C", "2a", 0.4106, 0.3757, 0.2561], ["H", "2a", 0.0135, 0.5224, 0.249], ["H", "2a", 0.0173, 0.2275, 0.863], ["H", "2a", 0.0658, 0.1688, 0.2928], ["H", "2a", 0.0511, 0.8368, 0.5035], ["H", "2a", 0.1322, 0.3533, 0.7064], ["H", "2a", 0.1337, 0.4831, 0.7862], ["H", "2a", 0.1734, 0.5879, 0.4753], ["H", "2a", 0.1894, 0.969, 0.5686], ["H", "2a", 0.2033, 0.1639, 0.444], ["H", "2a", 0.2614, 0.7443, 0.0855], ["H", "2a", 0.2644, 0.9618, 0.1753], ["H", "2a", 0.2747, 0.9802, 0.9579], ["H", "2a", 0.2863, 0.8359, 0.2759], ["H", "2a", 0.2958, 0.5984, 0.6277], ["H", "2a", 0.31, 0.4589, 0.5458], ["H", "2a", 0.306, 0.2491, 0.0346], ["H", "2a", 0.3272, 0.0883, 0.3217], ["H", "2a", 0.3188, 0.8857, 0.4536], ["H", "2a", 0.3501, 0.3528, 0.3458], ["H", "2a", 0.4749, 0.8043, 0.773], ["H", "2a", 0.4973, 0.4641, 0.2613], ["N", "2a", 0.0097, 0.8508, 0.9953], ["N", "2a", 0.03, 0.4284, 0.7267], ["N", "2a", 0.2148, 0.383, 0.1668], ["Br", "2a", 0.3485, 0.19, 0.6907], ["Br", "2a", 0.3718, 0.5903, 0.9084]], "relaxed_in": "r²SCAN+rVV10", "starting_structure": "a measured one from the Crystallography Open Database"}, "values": {"sites": {"C1": {"Vzz_1e21_V_per_m2": 3.75, "asymmetry": 0.03}, "C2": {"Vzz_1e21_V_per_m2": -2.51, "asymmetry": 0.45}, "C3": {"Vzz_1e21_V_per_m2": 4.06, "asymmetry": 0.37}, "C4": {"Vzz_1e21_V_per_m2": -2.68, "asymmetry": 0.36}, "C5": {"Vzz_1e21_V_per_m2": 0.93, "asymmetry": 0.49}, "C6": {"Vzz_1e21_V_per_m2": 0.86, "asymmetry": 0.4}, "C7": {"Vzz_1e21_V_per_m2": 3.68, "asymmetry": 0.41}, "C8": {"Vzz_1e21_V_per_m2": -2.04, "asymmetry": 0.16}, "C9": {"Vzz_1e21_V_per_m2": 0.82, "asymmetry": 0.25}, "C10": {"Vzz_1e21_V_per_m2": 4.21, "asymmetry": 0.15}, "H1": {"Vzz_1e21_V_per_m2": 2.88, "asymmetry": 0.08, "isotope": "2H", "quadrupole_coupling_size_MHz": 0.199, "highest_NQR_line_MHz": 0.153}, "H2": {"Vzz_1e21_V_per_m2": 2.59, "asymmetry": 0.1, "isotope": "2H", "quadrupole_coupling_size_MHz": 0.179, "highest_NQR_line_MHz": 0.139}, "H3": {"Vzz_1e21_V_per_m2": 2.74, "asymmetry": 0.04, "isotope": "2H", "quadrupole_coupling_size_MHz": 0.189, "highest_NQR_line_MHz": 0.144}, "H4": {"Vzz_1e21_V_per_m2": 2.76, "asymmetry": 0.03, "isotope": "2H", "quadrupole_coupling_size_MHz": 0.191, "highest_NQR_line_MHz": 0.145}, "H5": {"Vzz_1e21_V_per_m2": 2.33, "asymmetry": 0.06, "isotope": "2H", "quadrupole_coupling_size_MHz": 0.161, "highest_NQR_line_MHz": 0.123}, "H6": {"Vzz_1e21_V_per_m2": 2.37, "asymmetry": 0.05, "isotope": "2H", "quadrupole_coupling_size_MHz": 0.164, "highest_NQR_line_MHz": 0.125}, "H7": {"Vzz_1e21_V_per_m2": 2.79, "asymmetry": 0.02, "isotope": "2H", "quadrupole_coupling_size_MHz": 0.192, "highest_NQR_line_MHz": 0.145}, "H8": {"Vzz_1e21_V_per_m2": 2.73, "asymmetry": 0.03, "isotope": "2H", "quadrupole_coupling_size_MHz": 0.189, "highest_NQR_line_MHz": 0.143}, "H9": {"Vzz_1e21_V_per_m2": 2.68, "asymmetry": 0.04, "isotope": "2H", "quadrupole_coupling_size_MHz": 0.185, "highest_NQR_line_MHz": 0.141}, "H10": {"Vzz_1e21_V_per_m2": 2.56, "asymmetry": 0.07, "isotope": "2H", "quadrupole_coupling_size_MHz": 0.177, "highest_NQR_line_MHz": 0.136}, "H11": {"Vzz_1e21_V_per_m2": 2.57, "asymmetry": 0.07, "isotope": "2H", "quadrupole_coupling_size_MHz": 0.178, "highest_NQR_line_MHz": 0.136}, "H12": {"Vzz_1e21_V_per_m2": 2.72, "asymmetry": 0.09, "isotope": "2H", "quadrupole_coupling_size_MHz": 0.188, "highest_NQR_line_MHz": 0.146}, "H13": {"Vzz_1e21_V_per_m2": 2.59, "asymmetry": 0.07, "isotope": "2H", "quadrupole_coupling_size_MHz": 0.179, "highest_NQR_line_MHz": 0.137}, "H14": {"Vzz_1e21_V_per_m2": 2.75, "asymmetry": 0.03, "isotope": "2H", "quadrupole_coupling_size_MHz": 0.19, "highest_NQR_line_MHz": 0.144}, "H15": {"Vzz_1e21_V_per_m2": 2.78, "asymmetry": 0.03, "isotope": "2H", "quadrupole_coupling_size_MHz": 0.192, "highest_NQR_line_MHz": 0.145}, "H16": {"Vzz_1e21_V_per_m2": 2.66, "asymmetry": 0.11, "isotope": "2H", "quadrupole_coupling_size_MHz": 0.184, "highest_NQR_line_MHz": 0.143}, "H17": {"Vzz_1e21_V_per_m2": 2.77, "asymmetry": 0.04, "isotope": "2H", "quadrupole_coupling_size_MHz": 0.191, "highest_NQR_line_MHz": 0.145}, "H18": {"Vzz_1e21_V_per_m2": 2.78, "asymmetry": 0.04, "isotope": "2H", "quadrupole_coupling_size_MHz": 0.192, "highest_NQR_line_MHz": 0.146}, "H19": {"Vzz_1e21_V_per_m2": 2.77, "asymmetry": 0.09, "isotope": "2H", "quadrupole_coupling_size_MHz": 0.191, "highest_NQR_line_MHz": 0.147}, "H20": {"Vzz_1e21_V_per_m2": 2.64, "asymmetry": 0.1, "isotope": "2H", "quadrupole_coupling_size_MHz": 0.182, "highest_NQR_line_MHz": 0.141}, "H21": {"Vzz_1e21_V_per_m2": 2.57, "asymmetry": 0.08, "isotope": "2H", "quadrupole_coupling_size_MHz": 0.178, "highest_NQR_line_MHz": 0.137}, "N1": {"Vzz_1e21_V_per_m2": -4.29, "asymmetry": 0.05, "isotope": "14N", "quadrupole_coupling_size_MHz": 2.12, "highest_NQR_line_MHz": 1.61}, "N2": {"Vzz_1e21_V_per_m2": 2.34, "asymmetry": 0.89, "isotope": "14N", "quadrupole_coupling_size_MHz": 1.16, "highest_NQR_line_MHz": 1.12}, "N3": {"Vzz_1e21_V_per_m2": -4.16, "asymmetry": 0.02, "isotope": "14N", "quadrupole_coupling_size_MHz": 2.05, "highest_NQR_line_MHz": 1.55}, "Br1": {"Vzz_1e21_V_per_m2": 4.4, "asymmetry": 0.58, "Vzz_axis": "at 12° to the line to its nearest atom, an H", "isotope": "79Br", "quadrupole_coupling_size_MHz": 32.8, "highest_NQR_line_MHz": 17.3}, "Br2": {"Vzz_1e21_V_per_m2": 5.3, "asymmetry": 0.54, "Vzz_axis": "towards a neighbouring H", "isotope": "79Br", "quadrupole_coupling_size_MHz": 39.6, "highest_NQR_line_MHz": 20.7}}}, "ground_state": {"method": "r²SCAN+rVV10", "program": "dft", "energy_above_hull_meV_per_atom": 123, "magnetic_order": "none"}, "notes_on_the_results": {"notes": ["By Löwdin's projections, Br1's p orbital along the axis of Vzz holds 1.86 electrons, and the two across it 1.93 each on average; Br2's p orbital along the axis of Vzz holds 1.85 electrons, and the two across it 1.93 each on average. These counts move charge from anions to cations, so they compare only between sites with like neighbours, and to about 0.03 electron. In our tests an imbalance of under 0.2 electron followed the gradient poorly.", "Where the asymmetry is near 1, Vzz's sign and axis say little."]}, "run_times": {"this_property": ["r²SCAN+rVV10 single point with electric field gradients (72 atoms, 60 k-points): 29 s on 16 vCPUs (Intel Xeon).", "r²SCAN+rVV10 single point (72 atoms, 60 k-points): 41 s on 16 vCPUs (AMD EPYC).", "Together these used 19 vCPU-minutes."]}}